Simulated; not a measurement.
{"formula": "Y2ZrPd3Al3", "space_group": "Amm2", "property": "electric field gradients and quadrupole couplings", "method": {"name": "r²SCAN", "program": "our DFT code", "known_error": "In our tests on 74 crystals, 83 quadrupole couplings of various elements lay typically 10% from the measured ones, and within 25% four times in five, though small ones can be far off."}, "notes": ["The gradients are for atoms at rest. Vzz is the tensor's principal value of largest size. A coupling is the size of eQVzz/h, for the isotope's tabulated quadrupole moment Q (Stone, IAEA, INDC(NDS)-0833, 2021). A site's number counts its element's sites in the structure's order."], "caution": "Some of these results are doubtful; see the notes after them.", "values": {"sites": {"Y": {"Vzz_1e21_V_per_m2": 2.52, "asymmetry": 0.13}, "Zr": {"Vzz_1e21_V_per_m2": -2.62, "asymmetry": 0.73, "isotope": "91Zr", "quadrupole_coupling_size_MHz": 11.1, "highest_NQR_line_MHz": 3.08}, "Pd1": {"Vzz_1e21_V_per_m2": 4.93, "asymmetry": 0.45, "isotope": "105Pd", "quadrupole_coupling_size_MHz": 78.6, "highest_NQR_line_MHz": 22.8}, "Pd2": {"Vzz_1e21_V_per_m2": 16.5, "asymmetry": 0.11, "isotope": "105Pd", "quadrupole_coupling_size_MHz": 264, "highest_NQR_line_MHz": 79.0}, "Al1": {"Vzz_1e21_V_per_m2": 0.68, "asymmetry": 0.6, "Vzz_axis": "along a", "isotope": "27Al", "quadrupole_coupling_size_MHz": 2.42, "highest_NQR_line_MHz": 0.683}, "Al2": {"Vzz_1e21_V_per_m2": -0.52, "asymmetry": 0.19, "Vzz_axis": "at 78° to its shortest bond (to Pd)", "isotope": "27Al", "quadrupole_coupling_size_MHz": 1.85, "highest_NQR_line_MHz": 0.552}}}, "structure": {"cell": {"a": 3.758, "b": 12.608, "c": 7.271}, "sites": [["Y", "4d", 0, 0.2067, 0], ["Zr", "2a", 0, 0, 0.3789], ["Pd", "2a", 0, 0, 0.7881], ["Pd", "4e", 0.5, 0.1596, 0.2971], ["Al", "2b", 0.5, 0, 0.0442], ["Al", "4e", 0.5, 0.1189, 0.6645]], "relaxed_in": "r²SCAN", "starting_structure": "a calculated one, made by putting other elements into a structure from the Materials Project or the Crystallography Open Database and relaxing it with the learned potential PET-OMat"}, "ground_state": {"method": "r²SCAN", "program": "our DFT code", "energy_above_hull_meV_per_atom": 26, "magnetic_order": "none"}, "notes_on_the_results": {"notes": ["By Löwdin's projections, Al1's p orbital along the axis of Vzz holds 0.80 electrons, and the two across it 0.83 each on average; Al2's p orbital along the axis of Vzz holds 0.87 electrons, and the two across it 0.79 each on average. These counts move charge from anions to cations, so they compare only between sites with like neighbours, and to about 0.03 electron. In our tests an imbalance of under 0.2 electron followed the gradient poorly.", "The gradient at Pd1 and Pd2 is what is left of large parts that cancel. In our repeats of gradients over 0.3 × 10²¹ V/m² that passed our other checks, our DFT code's and VASP's sizes differed by over a quarter at 3 of 36 sites of Pd and 12 of 55 of Pt.", "At Y, Zr, Pd1 and Pd2, a coarser mesh of k-points may change the gradient by up to a quarter, or by 0.04 × 10²¹ V/m² where it is small."]}, "run_times": {"this_property": ["Our DFT code, r²SCAN single point with electric field gradients, 2 runs (9 atoms): 15 s (1,120 k-points) and 22 s (2,304 k-points) on 16 vCPUs (AMD EPYC).", "Our DFT code, r²SCAN single point (9 atoms, 540 k-points): 29 s on 4 vCPUs (AMD EPYC).", "Together these used 12 vCPU-minutes."]}}